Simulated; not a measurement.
{"formula": "In2Te2Se", "space_group": "Cc", "property": "surface energy and band edges", "of": {"face": "(1 1 0)", "terminations": ["In, with Te at 0.76 Å beneath it as cut", "Te, with Te at 0.94 Å, In at 1.11 Å and In at 2.21 Å beneath it as cut"]}, "method": {"name": "r²SCAN+rVV10 on a slab", "program": "dft"}, "notes": ["The cut breaks 5.4 In–Te (2.83 to 2.85 Å) bonds per nm², for the two new faces together.", "The slab's two sides differ, so its energy and stress are their means, and any pair of numbers is in the order of the terminations.", "The slab is bare and stoichiometric. A learned potential (PET-OMat) chose its cut.", "The values leave out spin–orbit coupling.", "The remaining notes are on the crystal's structure and ground state.", "The gap in r²SCAN+rVV10 is typically 20 to 30% too narrow, by our tests.", "With spin–orbit coupling a gap in r²SCAN+rVV10 is usually too narrow, so it needn't be nearer the real one than the gap without."], "caution": "Some of these results are doubtful; see the notes after them.", "values": {"mean_surface_energy_J_per_m2": null, "ionisation_energy_eV": null, "electron_affinity_eV": null}, "structure": {"cell": {"a": 7.445, "b": 12.829, "c": 7.536, "beta": 109.44}, "sites": [["In", "4a", 0, 0.0895, 0], ["In", "4a", 0.046, 0.2575, 0.5094], ["Te", "4a", 0.1494, 0.2773, 0.9034], ["Te", "4a", 0.1939, 0.076, 0.3937], ["Se", "4a", 0.1397, 0.4185, 0.3629]], "relaxed_in": "r²SCAN+rVV10", "starting_structure": "a calculated one, made by putting other elements into a structure from the Materials Project or the Crystallography Open Database and relaxing it with the learned potential PET-OMat", "slab": {"atoms": 40, "thickness_A": 24.6, "surface_cell": {"a": 7.42, "b": 7.54, "gamma": 80.4}}}, "ground_state": {"method": "r²SCAN+rVV10", "program": "dft", "energy_above_hull_meV_per_atom": 11, "magnetic_order": "none"}, "notes_on_the_results": {"notes": ["As cut, the slab has an electric field inside, from a polar cut or from charge that passes between its sides, and it wasn't relaxed. Another termination of this face needn't have one. Such a field tilts a slab's levels, and makes its energy depend on its thickness. So its figures are unreliable, and none is given as a value."], "on_the_method": {"known_error": "None applies, since it gives no value."}}, "run_times": {"this_property": ["The learned potential PET-OMat, first guess at the structure, which DFT may not use (10 atoms): 8 s on 4 vCPUs (Intel Xeon).", "The learned potential PET-OMat, screening and relaxations of candidate slabs, 4 runs (at most 128 atoms): from 81 s (1 face) to 5.5 min (14 faces) on 16 vCPUs (AMD EPYC), summing to 10 min.", "r²SCAN+rVV10 relaxation in a fixed cell, 2 runs (9 k-points, cell with vacuum): 1.9 min (20 atoms, 6 steps) and 2.0 min (30 atoms, 5 steps) on 4 vCPUs (Intel Xeon).", "r²SCAN+rVV10 relaxation in a fixed cell, 3 runs (cell with vacuum): from 3.1 min (40 atoms, 6 k-points, 15 steps) to 7.0 min (60 atoms, 15 k-points, 8 steps) on 16 vCPUs, summing to 13 min.", "r²SCAN+rVV10 single point, 15 runs: from 14 s (10 atoms, 54 k-points) to 8.6 min (50 atoms, 9 k-points, cell with vacuum) on 4 vCPUs, summing to 32 min.", "r²SCAN+rVV10 single point, 2 runs: 8 s (40 atoms, 64 k-points, cell with vacuum) and 9 s (20 atoms, 400 k-points) on one H100 GPU.", "r²SCAN+rVV10 single point, 13 runs: from 20 s (20 atoms, 36 k-points) to 13 min (100 atoms, 24 k-points, cell with vacuum) on 16 vCPUs, summing to 47 min.", "r²SCAN+rVV10 single point with band energies, 2 runs (cell with vacuum): 47 s (30 atoms, 9 k-points, bands at 20 k-points) and 8.1 min (60 atoms, 40 k-points, bands at 17 k-points) on 16 vCPUs (AMD EPYC).", "r²SCAN+rVV10 single point with band energies, 2 runs (10 atoms, bands at 1 k-point): 19 s (3×3×3 k-mesh) and 29 s (60 k-points) on 4 vCPUs.", "HSE06 single point with band energies (10 atoms, 60 k-points, bands at 3 k-points): 33 s on 32 vCPUs (AMD EPYC).", "HSE06 single point (20 atoms, 4 k-points, cell with vacuum): 6.0 min on 16 vCPUs (AMD EPYC).", "HSE06 single point (40 atoms, 6 k-points, cell with vacuum): 38 min on 32 vCPUs (AMD EPYC).", "Together these used 46 vCPU-hours and 17 s of an H100.", "These runs were for 7 cuts of its faces together."]}}